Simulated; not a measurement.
{"material": "amorphous SiO₂/largely crystalline HfO₂ with an oxide layer of 75% Li and 25% Ba", "family": "dipole layers between amorphous silica and largely crystalline hafnia", "design": {"dopant": "Li", "codopant": "Ba", "share": 25}, "added_cations_1e14_per_cm2": {"Ba": 1.81, "Li": 5.44}, "method": "Learned potentials made this structure. NEP89 quenched the two films, and PET-MAD relaxed them, and then, with every mass set to 25 u, melted the middle of the stack at 5000 K, held it at 3200 K for 4.5 ps, cooled it to 1400 K in 9 ps and then to 100 K, and relaxed it. r²SCAN at 500 eV (PAW, Γ point, dipole correction) then relaxed it for up to 12 steps, towards 0.12 eV/Å. Atoms tagged 0 stayed where the potentials put them, and those tagged 2 moved as one body. The undoped stacks' and crystalline oxides' values were calculated beforehand in the DFT code, with the same PAW files. A threshold shift is the vacuum step of a blank, which is the same stack with a layer of HfO₂, less this stack's.", "check_against_measurements": "This method missed its check: for six elements, differences between mean shifts were 0.32 V off, where 0.25 was allowed and predicting no change gives 0.44. That supports a large change's direction, and not its size. The other quantities are unchecked. No measured shift was compared for Ba. No measured shift was compared for Li.", "limits": "There is no silicon channel, gate metal or fixed charge, and the layer was put at the interface by hand. The potentials have no explicit long-range electrostatics. PET-MAD's energies favour large dipoles more than r²SCAN's do, so it probably exaggerates differences between layers. The slab's free faces can set its gap. The melt's height is fixed by an assumed volume for each oxide, which the added thickness mostly repeats.", "note": "This is one small glass. Its step scatters from glass to glass by 0.6 to 1.2 V, depending on the layer, so only the mean of many is a prediction. A state's shares are as the DFT code divides it among the atoms, and another division would give other shares.", "zero_of_the_shifts": "The blank only adds HfO₂ to HfO₂, which should shift nothing, yet its vacuum step lies 0.26 ± 0.05 V from that of the stack with no layer, for an unknown cause. So the zero of these shifts is unsure by about that much, and those from the blank were mostly more negative than the measured ones.", "threshold_shift_of_all_cells_V": {"mean": -1.077, "standard_error": 0.077, "cells": 126, "mean_from_the_stack_with_no_layer": -0.805}, "r2SCAN": {"vacuum_step_hafnia_less_silica_eV": -0.58, "slab_gap_eV": 4.425, "highest_filled_state_shares": {"O": 0.93, "Si": 0.03, "Hf": 0.01, "Ba": 0.0, "Li": 0.03}, "lowest_empty_state_shares": {"O": 0.39, "Si": 0.0, "Hf": 0.6, "Ba": 0.0, "Li": 0.0}, "threshold_shift_V": -1.344, "largest_force_left_eV_per_angstrom": 0.097, "dopants": {"Ba": {"effective_coordination_number": 6.3, "oxygen_bond_angstrom": 2.706, "share_of_its_oxygens_on_Si": 0.82, "share_of_its_oxygens_on_Hf": 0.27}, "Li": {"effective_coordination_number": 3.22, "oxygen_bond_angstrom": 1.958, "share_of_its_oxygens_on_Si": 0.61, "share_of_its_oxygens_on_Hf": 0.72}}, "Si_O_Si_bridges": 40, "oxygens_on_one_Si": 16, "O_O_bonds": 0}, "structure_from_the_learned_potentials": {"cell_angstrom": [10.5, 10.5, 28.0], "elements": "O O O O O Si O Si O O O O Si O Si O Si O Si O O O O Si O Si Si Si O Si O O O Si O Si Si O Si Si O O Si O O Si O Si O O O O O O O Si Si O O O O Si O O O O O O Si O O Si O O O O Hf O Hf Hf Hf Hf O O O O O O O Hf O O O O O O Hf O Hf Hf O O O O O O Hf O O O O Hf O Hf O O O Hf O Hf O O O O Hf O O O O O Hf Hf Hf O O Hf Hf O O Hf O Hf Hf Hf Ba O O Li Li O Li Ba Li Li Li O O", "tags": "1110100010101001100111111110100100011111110100100011001110100000010000101121112222212122212111212212111121221121212122222211221222121111121121121111111111111", "positions_angstrom": [[4.125, 1.906, 10.177], [2.148, 7.883, 9.925], [2.689, 9.066, 12.401], [7.817, 4.798, 7.998], [9.108, 9.888, 14.761], [1.522, 1.25, 6.247], [5.402, 3.393, 7.741], [4.64, 0.647, 6.378], [7.933, 9.038, 11.61], [2.52, 8.545, 5.427], [3.763, 4.839, 9.734], [1.077, 5.396, 6.728], [4.609, 0.485, 9.544], [9.558, 6.74, 7.959], [8.636, 4.002, 6.842], [6.35, 10.059, 13.338], [2.01, 7.784, 11.577], [3.071, 0.876, 6.133], [10.462, 2.067, 8.601], [0.448, 7.78, 11.887], [0.666, 9.863, 16.575], [7.875, 6.85, 9.853], [4.151, 0.434, 16.909], [10.426, 0.182, 15.33], [9.752, 2.954, 11.601], [3.738, 1.083, 15.494], [2.337, 10.458, 13.214], [1.106, 8.886, 6.145], [10.344, 0.236, 11.553], [4.436, 5.568, 5.746], [0.708, 10.421, 5.685], [0.856, 2.941, 9.612], [4.964, 9.688, 5.745], [10.241, 6.297, 6.54], [1.336, 2.779, 5.642], [6.924, 10.267, 11.801], [2.923, 5.019, 11.149], [7.81, 1.168, 11.659], [3.937, 2.26, 11.766], [0.811, 5.546, 15.5], [3.042, 6.502, 11.841], [9.567, 4.937, 9.941], [2.011, 4.146, 6.274], [1.896, 5.989, 16.676], [1.316, 8.785, 7.771], [4.153, 4.334, 8.226], [1.293, 4.878, 11.175], [5.995, 3.208, 6.217], [0.04, 7.7, 5.762], [4.352, 5.691, 7.367], [10.203, 1.66, 15.824], [5.14, 1.76, 15.098], [7.597, 3.036, 6.111], [9.241, 5.176, 5.873], [3.24, 10.091, 9.427], [0.124, 3.939, 10.629], [9.351, 1.393, 11.187], [9.753, 3.099, 7.583], [9.339, 1.281, 9.458], [5.626, 4.54, 5.352], [3.855, 8.33, 7.666], [4.02, 8.399, 6.036], [4.667, 7.1, 5.3], [5.421, 1.825, 5.613], [1.115, 1.322, 7.792], [5.735, 10.356, 10.576], [2.792, 3.655, 7.627], [5.012, 0.698, 7.963], [2.661, 8.774, 8.689], [3.067, 4.83, 5.232], [5.37, 2.197, 12.467], [8.626, 5.834, 8.928], [9.236, 10.331, 18.95], [5.772, 0.597, 19.07], [2.237, 2.035, 22.766], [2.431, 5.967, 19.198], [4.142, 6.9, 18.446], [0.064, 7.542, 17.901], [7.487, 8.432, 22.339], [2.235, 5.846, 21.244], [0.486, 8.434, 22.342], [0.487, 3.182, 22.342], [7.487, 6.959, 20.951], [7.948, 8.41, 17.202], [0.486, 9.684, 20.757], [3.416, 10.364, 14.455], [0.487, 1.711, 20.952], [5.737, 7.288, 22.766], [0.487, 4.434, 20.759], [6.022, 6.188, 15.289], [9.234, 9.726, 22.713], [7.908, 7.385, 14.837], [1.67, 4.49, 14.716], [10.094, 4.976, 16.534], [9.235, 2.035, 22.765], [7.506, 2.933, 18.128], [3.987, 8.432, 22.343], [7.485, 1.71, 20.951], [6.045, 3.313, 13.984], [5.736, 5.846, 21.244], [7.383, 5.712, 16.79], [1.784, 3.672, 17.866], [5.721, 5.746, 19.176], [5.422, 8.521, 18.595], [2.236, 7.286, 22.768], [2.646, 2.225, 15.658], [5.735, 0.597, 21.241], [9.236, 7.286, 22.767], [6.81, 5.164, 13.683], [4.474, 6.04, 16.744], [3.984, 4.432, 20.76], [0.524, 9.448, 18.539], [7.486, 9.683, 20.756], [9.053, 6.929, 16.469], [3.984, 9.682, 20.758], [5.496, 8.087, 15.033], [2.234, 9.727, 22.716], [2.235, 0.597, 21.242], [0.486, 6.96, 20.953], [9.236, 0.598, 21.24], [5.736, 2.037, 22.766], [5.735, 4.478, 22.718], [7.245, 2.894, 15.497], [9.229, 5.506, 19.062], [7.486, 3.182, 22.342], [3.986, 1.71, 20.953], [6.927, 0.122, 16.711], [3.986, 6.959, 20.955], [7.484, 4.433, 20.759], [2.233, 4.477, 22.719], [7.41, 4.772, 18.623], [9.236, 5.847, 21.243], [7.278, 9.692, 18.539], [2.102, 0.312, 19.105], [0.071, 6.883, 14.984], [3.937, 10.026, 18.625], [3.197, 4.192, 16.235], [9.236, 4.476, 22.715], [2.782, 8.456, 18.094], [6.119, 2.018, 16.996], [5.737, 9.728, 22.715], [0.743, 5.268, 18.384], [7.178, 9.316, 15.111], [3.986, 3.182, 22.343], [8.592, 6.552, 12.362], [0.922, 10.46, 13.984], [4.689, 4.491, 14.833], [10.04, 9.496, 12.878], [9.027, 3.02, 16.011], [3.456, 3.788, 12.027], [3.57, 3.403, 19.103], [9.612, 8.922, 9.729], [1.631, 7.951, 16.501], [1.163, 2.158, 16.853], [4.66, 9.067, 13.67], [4.602, 3.261, 17.484], [2.783, 1.252, 12.357]]}, "structure_after_r2SCAN": {"cell_angstrom": [10.5, 10.5, 28.0], "elements": "O O O O O Si O Si O O O O Si O Si O Si O Si O O O O Si O Si Si Si O Si O O O Si O Si Si O Si Si O O Si O O Si O Si O O O O O O O Si Si O O O O Si O O O O O O Si O O Si O O O O Hf O Hf Hf Hf Hf O O O O O O O Hf O O O O O O Hf O Hf Hf O O O O O O Hf O O O O Hf O Hf O O O Hf O Hf O O O O Hf O O O O O Hf Hf Hf O O Hf Hf O O Hf O Hf Hf Hf Ba O O Li Li O Li Ba Li Li Li O O", "tags": "1110100010101001100111111110100100011111110100100011001110100000010000101121112222212122212111212212111121221121212122222211221222121111121121121111111111111", "positions_angstrom": [[4.097, 1.912, 10.123], [2.191, 7.823, 9.883], [2.709, 9.031, 12.31], [7.817, 4.798, 7.998], [9.118, 9.79, 14.64], [1.522, 1.25, 6.247], [5.402, 3.393, 7.741], [4.64, 0.647, 6.378], [7.939, 9.034, 11.534], [2.52, 8.545, 5.427], [3.763, 4.834, 9.732], [1.077, 5.396, 6.728], [4.59, 0.483, 9.53], [9.558, 6.74, 7.959], [8.636, 4.002, 6.842], [6.34, 9.996, 13.28], [2.014, 7.748, 11.527], [3.071, 0.876, 6.133], [10.462, 2.067, 8.601], [0.448, 7.773, 11.808], [0.66, 9.734, 16.458], [7.865, 6.847, 9.838], [4.184, 0.363, 16.805], [10.433, 0.074, 15.229], [9.729, 2.949, 11.588], [3.78, 1.007, 15.385], [2.353, 10.405, 13.139], [1.106, 8.886, 6.145], [10.347, 0.237, 11.5], [4.436, 5.568, 5.746], [0.708, 10.421, 5.685], [0.857, 2.931, 9.614], [4.964, 9.688, 5.745], [10.241, 6.297, 6.54], [1.336, 2.779, 5.642], [6.916, 10.242, 11.759], [2.915, 4.99, 11.147], [7.798, 1.156, 11.649], [3.922, 2.229, 11.718], [0.838, 5.426, 15.352], [3.033, 6.471, 11.83], [9.577, 4.931, 9.918], [2.011, 4.146, 6.274], [1.928, 5.875, 16.523], [1.316, 8.785, 7.771], [4.153, 4.334, 8.226], [1.285, 4.86, 11.17], [5.995, 3.208, 6.217], [0.04, 7.7, 5.762], [4.352, 5.691, 7.367], [10.226, 1.556, 15.718], [5.185, 1.665, 14.985], [7.597, 3.036, 6.111], [9.241, 5.176, 5.873], [3.214, 10.097, 9.417], [0.116, 3.927, 10.624], [9.334, 1.386, 11.166], [9.753, 3.099, 7.583], [9.316, 1.299, 9.442], [5.626, 4.54, 5.352], [3.855, 8.33, 7.666], [4.02, 8.399, 6.036], [4.667, 7.1, 5.3], [5.421, 1.825, 5.613], [1.115, 1.322, 7.792], [5.72, 10.346, 10.541], [2.792, 3.655, 7.627], [5.012, 0.698, 7.963], [2.661, 8.774, 8.689], [3.067, 4.83, 5.232], [5.365, 2.127, 12.376], [8.626, 5.834, 8.928], [9.273, 10.196, 18.832], [5.8, 0.47, 18.941], [2.268, 1.895, 22.632], [2.462, 5.859, 19.062], [4.183, 6.78, 18.327], [0.104, 7.408, 17.771], [7.518, 8.292, 22.205], [2.267, 5.706, 21.11], [0.518, 8.294, 22.208], [0.518, 3.042, 22.207], [7.518, 6.819, 20.817], [7.978, 8.287, 17.08], [0.517, 9.544, 20.623], [3.445, 10.284, 14.36], [0.519, 1.571, 20.818], [5.769, 7.148, 22.631], [0.518, 4.294, 20.625], [6.058, 6.069, 15.175], [9.266, 9.586, 22.579], [7.926, 7.281, 14.737], [1.717, 4.4, 14.549], [10.132, 4.845, 16.388], [9.267, 1.895, 22.631], [7.533, 2.799, 18.03], [4.019, 8.292, 22.208], [7.517, 1.57, 20.817], [6.131, 3.2, 13.884], [5.767, 5.706, 21.109], [7.419, 5.573, 16.667], [1.833, 3.573, 17.728], [5.749, 5.616, 19.045], [5.463, 8.396, 18.475], [2.268, 7.146, 22.634], [2.685, 2.146, 15.522], [5.767, 0.457, 21.107], [9.268, 7.146, 22.633], [6.877, 5.049, 13.572], [4.509, 5.932, 16.621], [4.016, 4.292, 20.626], [0.556, 9.318, 18.421], [7.517, 9.543, 20.622], [9.076, 6.798, 16.352], [4.016, 9.542, 20.624], [5.516, 7.969, 14.914], [2.265, 9.587, 22.582], [2.267, 0.457, 21.108], [0.518, 6.82, 20.818], [9.268, 0.458, 21.106], [5.768, 1.896, 22.632], [5.767, 4.338, 22.584], [7.302, 2.772, 15.408], [9.255, 5.385, 18.919], [7.518, 3.042, 22.208], [4.018, 1.57, 20.818], [6.949, 0.0, 16.604], [4.017, 6.819, 20.821], [7.516, 4.293, 20.624], [2.265, 4.337, 22.584], [7.438, 4.64, 18.503], [9.268, 5.707, 21.109], [7.306, 9.566, 18.416], [2.132, 0.171, 18.974], [0.081, 6.759, 14.849], [3.965, 9.897, 18.492], [3.24, 4.114, 16.092], [9.267, 4.336, 22.581], [2.826, 8.333, 17.935], [6.15, 1.903, 16.895], [5.768, 9.588, 22.581], [0.775, 5.163, 18.244], [7.195, 9.204, 15.022], [4.018, 3.042, 22.209], [8.623, 6.497, 12.314], [0.938, 10.38, 13.897], [4.756, 4.376, 14.715], [10.049, 9.444, 12.794], [9.066, 2.923, 15.96], [3.445, 3.75, 12.005], [3.576, 3.293, 18.946], [9.599, 8.935, 9.672], [1.658, 7.823, 16.376], [1.205, 2.081, 16.705], [4.673, 8.979, 13.585], [4.643, 3.172, 17.35], [2.776, 1.21, 12.29]]}, "run_times": ["melt and quench of 2 cells with the learned potential PET-MAD, 64 runs (157 atoms): 1,957 to 4,808 s each on 4 vCPUs (AMD EPYC, Intel Xeon).", "r²SCAN relaxation, 126 runs (157 atoms): 85 to 944 s each on 16 vCPUs (AMD EPYC, Intel Xeon).", "HSE06 single point, 4 runs (157 atoms): 383 to 562 s each on 16 vCPUs (AMD EPYC)."]}